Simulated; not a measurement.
{"formula": "BaCaPd2Zn2", "space_group": "P-3m1", "property": "Bader charges", "method": {"name": "r²SCAN, with Bader's analysis of the density", "program": "our DFT code", "known_error": "In our tests on over 100 crystals, our DFT code's and VASP's mean charges of an element differed by 0.01 e in the median, and by about 0.3 e at most, in perchlorates, where our DFT code's match a calculation with all the electrons."}, "notes": ["A Bader charge is not an oxidation state: in a salt it's usually smaller, and in an alloy it also counts how the atoms share the space.", "Our own script averages the atoms' charges, and gives any maximum of the density on a bond between two like atoms of a non-metal or metalloid to those atoms.", "Electrons between the atoms, as in an electride, count as an atom's unless the density has a maximum there."], "values": {"mean_charges_e": {"Ba": 1.25, "Ca": 1.37, "Pd": -1.15, "Zn": -0.16}, "mean_basin_volumes_Å3": {"Ba": 28.8, "Ca": 13.6, "Pd": 28.9, "Zn": 20.6}}, "structure": {"cell": {"a": 4.433, "c": 8.306}, "sites": [["Ba", "1a", 0, 0, 0], ["Ca", "1b", 0, 0, 0.5], ["Pd", "2d", "1/3", "2/3", 0.2892], ["Zn", "2d", "1/3", "2/3", 0.7076]], "relaxed_in": "r²SCAN", "starting_structure": "a calculated one from the Alexandria database"}, "ground_state": {"method": "r²SCAN", "program": "our DFT code", "energy_above_hull_meV_per_atom": 21, "magnetic_order": "none"}, "run_times": {"this_property": ["Our DFT code, r²SCAN single point with Bader charges (6 atoms, 726 k-points): 17 s on 4 vCPUs (AMD EPYC)."]}}